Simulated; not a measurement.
{"material": "Fm-3m Au(111) on Fm-3m ScB₁₂(111)", "family": "joints between two conductors", "design": {"substrate": "ScB12", "film": "Au", "fit": 1}, "method": "One abrupt interface between two stoichiometric slabs in vacuum, at 0 K, with the film strained to the substrate. Indices are on the axes of each space group's standard setting. Each crystal was relaxed beforehand in r²SCAN+rVV10 in VASP. The learned potential PET-MAD ranked its faces and endings, and with D3 chose the arrangement, and but for magnetic metals and some other magnets set the film's thinning and inner displacements and each slab's far face, which DFT holds as they are. r²SCAN+rVV10 in our DFT code (PAW, 480 eV, dipole correction) relaxed up to 6 Å on each side of the interface, and the same atoms of each slab alone, for up to three pairs of endings. The values are those of the pair with the highest work of separation less the cost of its two cuts, which is the potential's less what the bare slabs gain in DFT.", "check_against_measurements": {"summary": "The works were compared with published values for 30 pairs. The 6 pairs of solid elements, whose values rest on estimated surface energies, were 0.27 J/m² off (root mean square), but the 24 of a metal on a carbide, nitride or boride, mostly measured as liquid drops and then raised by 28% (the median by which the solid metals' calculated surface energies exceed their liquids' measured surface tensions), were 1.3 J/m² too high on average, and their differences hardly beat predicting none (1.15 against 1.26 J/m²). The work functions of 41 faces, nearly all of elements, were 0.31 eV off, and 0.11 eV too low on average. Works between other compounds, and the distance, are unchecked. About a fifth of the library was added after this comparison: most of its magnets, ordered alloys and semimetals, every crystal of over 24 atoms, and those with Pr, Nd or a noble gas.", "properties": {"work of separation": {"bar": "missed, with an error in a change of 1.18 J/m², against a bar of 0.45 and 1.44 for predicting no change", "least_change_taken_as_resolved": "1.45 J/m²"}, "contact potential": {"bar": "missed, with an error in a change of 0.41 eV, against a bar of 0.30 and 0.82 for predicting no change", "least_change_taken_as_resolved": "0.45 eV"}}}, "warnings": ["Nothing tests how far the two crystals would react in time, or whether this interface could be grown. Other faces, endings or oxygen contents can give very different values."], "caution": "Some of these results are doubtful; see the notes after them.", "substrate": {"formula": "ScB12", "space_group": "Fm-3m", "lattice_lengths_A": [7.398, 7.398, 7.398], "face": "(111)", "cells_in_the_ending": 1, "outer_planes_before_relaxing": "B₃, Sc at 0.7 Å, B₃ at 1.4 Å, B₆ at 2.8 Å", "on_the_relaxed_bare_face": "each element's outermost atom lies at a depth of 0.0 Å for B and 0.7 Å for Sc", "bare_work_function_eV": 5.22}, "film": {"formula": "Au", "space_group": "Fm-3m", "lattice_lengths_A": [4.112, 4.112, 4.112], "face": "(111)", "cells_in_the_ending": 1, "outer_planes_before_relaxing": "Au, Au at 2.4 Å", "note": "The lattice lengths are the unstrained crystal's, and the bare levels the strained film's.", "bare_work_function_eV": 5.26}, "fit": "13 cells of Au(111) on 4 of ScB₁₂(111), with [4-1-3] along [10-1], in 94.8 Å² and 221 atoms; the film is strained by −0.2% and −0.2% in the plane and +0.3% along its normal", "values": {"work_of_separation_J_per_m2": 2.82, "shortest_distance_across_A": 2.17, "contact_potential_eV": 0.05}, "standard_errors": {}, "definitions": {"work_of_separation_J_per_m2": "The energy to part the interface into two relaxed slabs, with the film still strained.", "shortest_distance_across_A": "The shortest distance between an atom of the substrate and one of the film.", "contact_potential_eV": "The film's work function less the substrate's, on the bare faces that join."}, "search": ["the learned potential PET-MAD, with D3's dispersion, relaxed 32 placings of 2 pairs of endings, and has a work of separation of 2.70 J/m² for this one", "ScB₁₂ ends, before relaxing and in one cell of its face, in B₃, Sc at 0.7 Å, B₃ at 1.4 Å, B₆ at 2.8 Å"], "other_endings": ["in the same DFT with ScB₁₂ ending in B₆, B₃ at 1.4 Å, Sc at 2.1 Å, B₃ at 2.8 Å, which ranks 0.42 J/m² behind: contact potential −0.79 eV and work of separation 2.43 J/m², with a bare work function of 6.05 eV for ScB₁₂ and Au–B nearest across (its joined cell's furthest atom, of B, moved 0.38 Å)"], "bonding": "shortest distance across 2.17 Å (Au–B, the film's atom first); contacts within 1.17 times their covalent radii and 0.7 Å of both atoms' shortest: Au–B 22.2 per nm² at 2.17–2.42 Å, Au–Sc 3.2 per nm² at 3.02–3.03 Å", "structure": {"cell_A": [[10.463, 0.0, 0.0], [-5.231, 9.061, 0.0], [0.0, 0.0, 38.4]], "symbols": "B B B B B B B B B Sc B B B B B B B B B B B B Sc B B B B B B B B B B B B Sc B B B B B B B B B B B B Sc B B B B B B B B B B B B Sc B B B B B B B B B B B B Sc B B B B B B B B B B B B Sc B B B B B B B B B B B B Sc B B B B B B B B B B B B Sc B B B B B B B B B B B B Sc B B B B B B B B B B B B Sc B B B B B B B B B B B B Sc B B B Au Au Au Au Au Au Au Au Au Au Au Au Au Au Au Au Au Au Au Au Au Au Au Au Au Au Au Au Au Au Au Au Au Au Au Au Au Au Au Au Au Au Au Au Au Au Au Au Au Au Au Au Au Au Au Au Au Au Au Au Au Au Au Au Au", "substrate_atoms": 156, "positions_from_the_learned_potential_A": [[3.2, 2.82, 7.99], [1.44, 2.69, 8.04], [4.05, 1.32, 7.97], [-2.18, 8.94, 8.02], [0.52, 1.29, 7.67], [-3.85, 8.85, 7.66], [-0.86, 3.6, 9.29], [0.04, 1.99, 9.28], [0.87, 3.52, 9.42], [2.6, 1.5, 10.14], [-1.72, 4.04, 10.71], [0.0, 1.03, 10.7], [1.75, 4.02, 10.75], [3.46, -0.0, 12.17], [1.77, -0.0, 12.17], [1.73, 3.0, 12.17], [0.89, 1.53, 12.17], [-1.73, 3.0, 12.17], [-0.89, 1.53, 12.17], [4.35, 0.51, 13.61], [2.62, 3.51, 13.61], [0.89, 0.51, 13.61], [0.0, 3.02, 14.3], [3.48, 0.91, 15.0], [2.7, 2.51, 14.96], [1.72, 1.05, 14.97], [0.89, 1.44, 16.47], [-0.81, 1.55, 16.37], [-0.95, 4.58, 16.63], [8.68, 3.08, 16.56], [0.79, 4.47, 16.35], [1.68, 3.0, 16.3], [1.86, 2.12, 17.81], [2.46, 0.47, 17.84], [3.57, 1.83, 17.84], [5.21, 9.0, 18.37], [1.02, 2.45, 19.21], [0.18, 3.94, 19.31], [-0.7, 2.34, 19.2], [0.59, 7.35, 7.99], [-1.18, 7.22, 8.04], [1.44, 5.85, 7.97], [0.44, 4.41, 8.02], [-2.09, 5.82, 7.67], [-1.23, 4.32, 7.66], [-3.47, 8.13, 9.29], [-2.57, 6.52, 9.28], [-1.75, 8.05, 9.42], [-0.01, 6.03, 10.14], [-4.33, 8.57, 10.71], [-2.61, 5.56, 10.7], [-0.87, 8.55, 10.75], [0.84, 4.53, 12.17], [-0.84, 4.53, 12.17], [-0.89, 7.53, 12.17], [-1.73, 6.07, 12.17], [-4.35, 7.53, 12.17], [-3.5, 6.07, 12.17], [1.73, 5.04, 13.61], [-0.0, 8.04, 13.61], [-1.73, 5.04, 13.61], [-2.62, 7.55, 14.3], [0.91, 5.62, 15.02], [-0.11, 7.06, 15.03], [-0.85, 5.45, 15.03], [-1.77, 6.11, 16.39], [-3.47, 6.03, 16.41], [-3.43, 8.99, 16.3], [-4.32, 7.54, 16.32], [3.58, 0.0, 16.56], [-0.79, 7.58, 16.64], [-0.99, 6.37, 17.96], [0.2, 5.02, 17.95], [0.76, 6.72, 17.94], [7.63, 4.57, 18.41], [-1.97, 6.94, 19.29], [-2.85, 8.54, 19.19], [-3.69, 7.06, 19.2], [8.43, 2.82, 7.99], [6.67, 2.69, 8.04], [9.28, 1.32, 7.97], [3.06, 8.94, 8.02], [5.75, 1.29, 7.67], [1.38, 8.85, 7.66], [4.37, 3.6, 9.29], [5.27, 1.99, 9.28], [6.1, 3.52, 9.42], [7.83, 1.5, 10.14], [3.51, 4.04, 10.71], [5.23, 1.03, 10.7], [6.98, 4.02, 10.75], [8.69, -0.0, 12.17], [7.0, -0.0, 12.17], [6.96, 3.0, 12.17], [6.12, 1.53, 12.17], [3.5, 3.0, 12.17], [4.35, 1.53, 12.17], [9.58, 0.51, 13.61], [7.85, 3.51, 13.61], [6.12, 0.51, 13.61], [5.23, 3.02, 14.3], [8.74, 0.97, 14.98], [7.96, 2.55, 14.99], [6.98, 1.07, 14.96], [6.12, 1.48, 16.43], [4.42, 1.53, 16.36], [4.29, 4.48, 16.44], [3.44, 3.01, 16.49], [6.06, 4.5, 16.35], [6.93, 3.04, 16.32], [7.09, 2.14, 17.82], [7.77, 0.54, 17.82], [8.83, 1.93, 17.86], [5.36, 0.14, 18.43], [6.16, 2.6, 19.11], [5.18, 3.97, 19.13], [4.48, 2.42, 19.12], [5.82, 7.35, 7.99], [4.06, 7.22, 8.04], [6.67, 5.85, 7.97], [5.67, 4.41, 8.02], [3.14, 5.82, 7.67], [4.0, 4.32, 7.66], [1.76, 8.13, 9.29], [2.66, 6.52, 9.28], [3.49, 8.05, 9.42], [5.22, 6.03, 10.14], [0.9, 8.57, 10.71], [2.62, 5.56, 10.7], [4.36, 8.55, 10.75], [6.08, 4.53, 12.17], [4.39, 4.53, 12.17], [4.35, 7.53, 12.17], [3.5, 6.07, 12.17], [0.89, 7.53, 12.17], [1.73, 6.07, 12.17], [6.96, 5.04, 13.61], [5.23, 8.04, 13.61], [3.5, 5.04, 13.61], [2.62, 7.55, 14.3], [6.1, 5.59, 14.96], [5.14, 7.06, 14.96], [4.32, 5.51, 15.0], [3.41, 6.01, 16.47], [1.72, 5.95, 16.6], [1.79, 9.01, 16.33], [0.95, 7.52, 16.36], [8.78, 0.02, 16.47], [4.35, 7.57, 16.45], [4.29, 6.55, 17.88], [5.18, 5.04, 17.85], [6.03, 6.56, 17.8], [2.74, 4.44, 18.46], [3.48, 7.16, 19.21], [2.64, 8.68, 19.21], [1.69, 7.25, 19.31], [2.38, 2.31, 30.74], [1.98, 3.93, 28.3], [0.77, 2.78, 25.92], [2.35, 2.27, 23.54], [1.54, 3.6, 21.11], [-0.43, 1.61, 30.74], [-0.84, 3.24, 28.3], [8.41, 2.08, 25.92], [-0.44, 1.6, 23.42], [-1.41, 3.66, 20.86], [-3.65, 8.58, 30.74], [1.18, 1.15, 28.3], [5.19, 9.05, 25.92], [-3.67, 8.59, 23.41], [1.38, 0.82, 20.83], [7.21, 0.92, 30.74], [6.81, 2.54, 28.3], [5.6, 1.38, 25.92], [7.25, 0.9, 23.55], [6.69, 2.37, 21.21], [3.99, 7.89, 30.74], [8.82, 0.45, 28.3], [2.38, 8.35, 25.92], [3.99, 7.89, 23.44], [9.03, 0.82, 20.84], [6.01, 5.8, 30.74], [5.6, 7.42, 28.3], [4.39, 6.26, 25.92], [5.99, 5.84, 23.54], [5.17, 7.43, 20.86], [4.4, 0.22, 30.74], [3.99, 1.84, 28.3], [2.78, 0.68, 25.92], [4.42, 0.2, 23.48], [3.9, 2.07, 21.19], [1.18, 7.19, 30.74], [0.77, 8.81, 28.3], [-0.44, 7.65, 25.92], [1.2, 7.17, 23.56], [1.32, 8.63, 21.11], [3.19, 5.1, 30.74], [2.79, 6.72, 28.3], [1.57, 5.56, 25.92], [3.16, 5.07, 23.51], [2.69, 6.06, 20.98], [5.2, 3.01, 30.74], [4.8, 4.63, 28.3], [3.58, 3.47, 25.92], [5.2, 3.0, 23.63], [5.01, 4.63, 21.19], [-1.64, 6.49, 30.74], [-2.04, 8.12, 28.3], [-3.26, 6.96, 25.92], [-1.66, 6.53, 23.56], [-1.4, 8.44, 20.88], [0.37, 4.4, 30.74], [-0.03, 6.03, 28.3], [-1.24, 4.87, 25.92], [0.33, 4.37, 23.56], [-0.06, 6.04, 21.21], [8.02, 3.7, 30.74], [-2.85, 5.33, 28.3], [6.4, 4.17, 25.92], [8.01, 3.74, 23.47], [-2.96, 5.92, 21.08]], "relaxed_positions_A": [[3.2, 2.82, 7.99], [1.44, 2.69, 8.04], [4.05, 1.32, 7.97], [-2.18, 8.94, 8.02], [0.52, 1.29, 7.67], [-3.85, 8.85, 7.66], [-0.86, 3.6, 9.29], [0.04, 1.99, 9.28], [0.87, 3.52, 9.42], [2.6, 1.5, 10.14], [-1.72, 4.04, 10.71], [0.0, 1.03, 10.7], [1.75, 4.02, 10.75], [3.46, 0.0, 12.17], [1.77, 0.0, 12.17], [1.73, 3.0, 12.17], [0.89, 1.53, 12.17], [-1.73, 3.0, 12.17], [-0.89, 1.53, 12.17], [4.35, 0.51, 13.61], [2.62, 3.51, 13.61], [0.89, 0.51, 13.61], [0.0, 3.02, 14.3], [3.5, 0.98, 14.98], [2.6, 2.52, 14.97], [1.73, 0.98, 14.97], [0.85, 1.51, 16.4], [-0.84, 1.53, 16.41], [-0.9, 4.55, 16.53], [8.72, 3.07, 16.47], [0.87, 4.5, 16.45], [1.72, 3.04, 16.41], [1.76, 2.01, 17.84], [2.59, 0.46, 17.88], [3.51, 1.94, 17.84], [5.22, 9.07, 18.35], [0.93, 2.42, 19.22], [0.11, 3.93, 19.3], [-0.79, 2.42, 19.22], [0.59, 7.35, 7.99], [-1.18, 7.22, 8.04], [1.44, 5.85, 7.97], [0.44, 4.41, 8.02], [-2.09, 5.82, 7.67], [-1.23, 4.32, 7.66], [-3.47, 8.13, 9.29], [-2.57, 6.52, 9.28], [-1.75, 8.05, 9.42], [-0.01, 6.03, 10.14], [-4.33, 8.57, 10.71], [-2.61, 5.56, 10.7], [-0.87, 8.55, 10.75], [0.84, 4.53, 12.17], [-0.84, 4.53, 12.17], [-0.89, 7.53, 12.17], [-1.73, 6.07, 12.17], [-4.35, 7.53, 12.17], [-3.5, 6.07, 12.17], [1.73, 5.04, 13.61], [0.0, 8.04, 13.61], [-1.73, 5.04, 13.61], [-2.62, 7.55, 14.3], [0.89, 5.54, 15.01], [-0.01, 7.07, 15.01], [-0.88, 5.52, 15.01], [-1.78, 6.07, 16.43], [-3.47, 6.06, 16.4], [-3.5, 9.03, 16.42], [-4.37, 7.57, 16.43], [3.52, -0.02, 16.47], [-0.86, 7.58, 16.51], [-0.93, 6.48, 17.96], [0.09, 5.01, 17.98], [0.86, 6.63, 17.98], [7.73, 4.52, 18.43], [-1.88, 7.0, 19.28], [-2.74, 8.53, 19.22], [-3.6, 7.04, 19.22], [8.43, 2.82, 7.99], [6.67, 2.69, 8.04], [9.28, 1.32, 7.97], [3.06, 8.94, 8.02], [5.75, 1.29, 7.67], [1.38, 8.85, 7.66], [4.37, 3.6, 9.29], [5.27, 1.99, 9.28], [6.1, 3.52, 9.42], [7.83, 1.5, 10.14], [3.51, 4.04, 10.71], [5.23, 1.03, 10.7], [6.98, 4.02, 10.75], [8.69, 0.0, 12.17], [7.0, 0.0, 12.17], [6.96, 3.0, 12.17], [6.12, 1.53, 12.17], [3.5, 3.0, 12.17], [4.35, 1.53, 12.17], [9.58, 0.51, 13.61], [7.85, 3.51, 13.61], [6.12, 0.51, 13.61], [5.23, 3.02, 14.3], [8.74, 1.02, 14.97], [7.86, 2.55, 14.98], [6.98, 1.0, 14.97], [6.1, 1.53, 16.39], [4.41, 1.52, 16.39], [4.33, 4.5, 16.4], [3.49, 3.02, 16.41], [6.1, 4.53, 16.42], [6.96, 3.07, 16.41], [7.02, 2.04, 17.84], [7.87, 0.52, 17.85], [8.77, 2.02, 17.87], [5.25, 0.12, 18.43], [6.1, 2.57, 19.13], [5.18, 3.98, 19.12], [4.41, 2.48, 19.13], [5.82, 7.35, 7.99], [4.06, 7.22, 8.04], [6.67, 5.85, 7.97], [5.67, 4.41, 8.02], [3.14, 5.82, 7.67], [4.0, 4.32, 7.66], [1.76, 8.13, 9.29], [2.66, 6.52, 9.28], [3.49, 8.05, 9.42], [5.22, 6.03, 10.14], [0.9, 8.57, 10.71], [2.62, 5.56, 10.7], [4.36, 8.55, 10.75], [6.08, 4.53, 12.17], [4.39, 4.53, 12.17], [4.35, 7.53, 12.17], [3.5, 6.07, 12.17], [0.89, 7.53, 12.17], [1.73, 6.07, 12.17], [6.96, 5.04, 13.61], [5.23, 8.04, 13.61], [3.5, 5.04, 13.61], [2.62, 7.55, 14.3], [6.1, 5.53, 14.97], [5.23, 7.06, 14.97], [4.32, 5.55, 14.98], [3.44, 6.02, 16.45], [1.75, 6.03, 16.51], [1.73, 9.06, 16.43], [0.9, 7.58, 16.46], [8.72, -0.01, 16.4], [4.32, 7.57, 16.38], [4.35, 6.59, 17.85], [5.16, 5.05, 17.85], [6.1, 6.51, 17.85], [2.69, 4.47, 18.43], [3.56, 7.17, 19.21], [2.72, 8.65, 19.22], [1.79, 7.19, 19.29], [2.41, 2.31, 30.73], [2.01, 3.93, 28.29], [0.79, 2.77, 25.91], [2.38, 2.29, 23.54], [1.59, 3.58, 21.07], [-0.41, 1.61, 30.73], [-0.81, 3.24, 28.29], [8.44, 2.08, 25.91], [-0.4, 1.62, 23.46], [-1.35, 3.65, 21.0], [-3.63, 8.58, 30.73], [1.2, 1.14, 28.29], [5.22, 9.05, 25.91], [-3.62, 8.6, 23.45], [1.41, 0.8, 20.9], [7.24, 0.91, 30.73], [6.84, 2.54, 28.29], [5.62, 1.38, 25.91], [7.29, 0.9, 23.54], [6.71, 2.36, 21.2], [4.02, 7.88, 30.73], [8.85, 0.45, 28.29], [2.4, 8.35, 25.91], [4.05, 7.92, 23.45], [9.08, 0.81, 20.92], [6.03, 5.79, 30.73], [5.63, 7.42, 28.29], [4.42, 6.26, 25.91], [6.03, 5.85, 23.54], [5.25, 7.45, 20.9], [4.42, 0.22, 30.73], [4.02, 1.84, 28.29], [2.81, 0.68, 25.91], [4.48, 0.25, 23.53], [3.95, 2.06, 21.2], [1.2, 7.19, 30.73], [0.8, 8.81, 28.29], [-0.41, 7.65, 25.91], [1.28, 7.19, 23.58], [1.36, 8.6, 21.08], [3.21, 5.1, 30.73], [2.81, 6.72, 28.29], [1.6, 5.56, 25.91], [3.21, 5.06, 23.53], [2.8, 6.05, 20.99], [5.23, 3.01, 30.73], [4.82, 4.63, 28.29], [3.61, 3.47, 25.91], [5.24, 3.03, 23.64], [5.09, 4.61, 21.19], [-1.61, 6.49, 30.73], [-2.02, 8.12, 28.29], [-3.23, 6.96, 25.91], [-1.63, 6.56, 23.58], [-1.38, 8.4, 21.0], [0.4, 4.4, 30.73], [-0.01, 6.02, 28.29], [-1.22, 4.86, 25.91], [0.39, 4.36, 23.58], [0.05, 6.03, 21.33], [8.04, 3.7, 30.73], [-2.82, 5.33, 28.29], [6.43, 4.17, 25.91], [8.04, 3.74, 23.52], [-2.89, 5.92, 21.1]], "largest_force_eV_per_A": 0.067}, "notes_on_the_results": {"warnings": ["ScB₁₂ has few states at its Fermi level, which its faces, strain or doping can therefore move, and it's calculated without spin–orbit coupling."]}, "run_times": ["structure search with the learned potential PET-MAD and D3 (221 atoms): 489 s on 16 vCPUs (AMD EPYC).", "r²SCAN+rVV10 relaxation of a slab in our DFT code, 5 runs (65 to 221 atoms): 97 to 943 s each on 16 vCPUs (AMD EPYC).", "r²SCAN+rVV10 single point of a slab in our DFT code, 2 runs (221 atoms): 458 to 545 s each on 60 vCPUs (AMD EPYC, Intel Xeon).", "r²SCAN+rVV10 single point of a slab in our DFT code, 3 runs (65 to 156 atoms): 100 to 184 s each on 16 vCPUs (AMD EPYC)."]}